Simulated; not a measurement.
{"formula": "TaCrP", "space_group": "P-62m", "property": "altermagnetism and spin splitting", "method": {"name": "r²SCAN", "program": "dft", "known_error": "Its classing of a given order agreed with a second analysis for all 137 antiferromagnets in our tests, so it is as sure as the calculated order and structure."}, "notes": ["The values leave out spin–orbit coupling.", "The remaining notes are on the crystal's structure and ground state.", "r²SCAN puts the magnetic metals Cr, Fe and Co too low in energy beside many of their compounds, so one that has been made can seem unstable, most of all where that element is among its competing phases.", "r²SCAN can give a metal moments that are too large, or that the real one lacks, and can choose the wrong order."], "caution": "The crystal's structure or ground state is in some doubt; see the notes after the results.", "structure": {"cell": {"a": 6.333, "c": 3.474}, "sites": [["Ta", "3f", 0.4107, 0, 0], ["Cr", "3g", 0.7535, 0, 0.5], ["P", "1a", 0, 0, 0], ["P", "2d", "1/3", "2/3", 0.5]], "relaxed_in": "r²SCAN", "starting_structure": "a calculated one from the Open Quantum Materials Database"}, "values": {"is_altermagnet": false, "largest_spin_moment_within_a_sphere_μB": 1.69}, "ground_state": {"method": "r²SCAN", "program": "dft", "energy_above_hull_meV_per_atom": 24, "magnetic_order": "antiferromagnetic"}, "notes_on_the_results": {"notes": ["In the calculated order, spins are opposed in 2/3 of the Cr–Cr pairs at 2.70 Å and in none at 3.47 Å. The real crystal's pattern can be another.", "It isn't an altermagnet, since a translation takes one spin's atoms to the other's, which makes the two spins' bands the same at every k-point. None of the orders that were searched is one.", "The remaining notes are on the crystal's structure and ground state.", "The crystal lies 24 meV per atom above another structure of this formula, one from the Materials Project in space group Pnma.", "In its magnetic order, a distortion strains the crystal by up to 0.2% and shifts atoms by up to 0.02 Å, which is averaged out in the structure that is given."]}}